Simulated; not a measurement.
{"formula": "Rb2LiTiCl6", "space_group": "C2/m", "property": "electric field gradients and quadrupole couplings", "method": {"name": "r²SCAN+U+rVV10 (U = 1.4 eV on Ti)", "program": "dft", "known_error": "In our tests on 74 crystals, none a known magnet or with a U, 83 quadrupole couplings lay typically 10% from the measured ones, but small ones can be far off, and in four salts with nearly degenerate d orbitals Fe's Mössbauer splittings were mostly 1.6 to 3 times too large."}, "notes": ["The gradients are for atoms at rest. Vzz is the tensor's principal value of largest size. A coupling is the size of eQVzz/h, for the isotope's tabulated quadrupole moment Q (Stone, IAEA, INDC(NDS)-0833, 2021). A site's number counts its element's sites in the structure's order.", "The gradients are those of the magnetic state, whose order, uneven filling of the orbitals or slight distortion can give a site a gradient or an asymmetry that the structure's symmetry forbids. Where it makes a site's atoms differ, the largest is given. An NQR line leaves out the hyperfine field of that order, which would split it.", "The remaining notes are on the crystal's structure and ground state.", "In our tests on five chlorides and bromides, the gap in r²SCAN with a U was up to 1.5 eV too narrow.", "r²SCAN+U+rVV10 can choose the wrong magnetic order, or give one to a crystal that really has none.", "A U can give moments to a compound with one d electron that really has none, as it does the metal SrVO₃, and VO₂, whose ions really pair.", "With a U, an order of the d orbitals can distort a crystal far more than it really does."], "caution": "The crystal's structure or ground state is in some doubt; see the notes after the results.", "values": {"sites": {"Rb": {"Vzz_1e21_V_per_m2": 1.31, "asymmetry": 0.09, "isotope": "87Rb", "quadrupole_coupling_size_MHz": 4.23, "highest_NQR_line_MHz": 2.12}, "Li": {"Vzz_1e21_V_per_m2": 0.05, "asymmetry": 0.41, "isotope": "7Li", "quadrupole_coupling_size_MHz": 0.048, "highest_NQR_line_MHz": 0.025}, "Ti": {"Vzz_1e21_V_per_m2": 8.51, "asymmetry": 0.66, "isotope": "49Ti", "quadrupole_coupling_size_MHz": 50.9, "highest_NQR_line_MHz": 10.4}, "Cl1": {"Vzz_1e21_V_per_m2": 6.27, "asymmetry": 0.04, "Vzz_axis": "towards a neighbouring Ti", "isotope": "35Cl", "quadrupole_coupling_size_MHz": 12.4, "highest_NQR_line_MHz": 6.2}, "Cl2": {"Vzz_1e21_V_per_m2": 6.27, "asymmetry": 0.26, "Vzz_axis": "towards a neighbouring Ti", "isotope": "35Cl", "quadrupole_coupling_size_MHz": 12.4, "highest_NQR_line_MHz": 6.26}}}, "structure": {"cell": {"a": 12.109, "b": 6.962, "c": 5.945, "beta": 90.57}, "sites": [["Rb", "4i", 0.3318, 0, 0.7489], ["Li", "2a", 0, 0, 0], ["Ti", "2c", 0, 0, 0.5], ["Cl", "4i", 0.1629, 0, 0.2601], ["Cl", "8j", 0.0809, 0.2453, 0.7387]], "relaxed_in": "r²SCAN+U+rVV10 (U = 1.4 eV on Ti)", "starting_structure": "a calculated one, made by putting other elements into a structure from the Materials Project or the Crystallography Open Database and relaxing it with the learned potential PET-OMat"}, "ground_state": {"method": "r²SCAN+U+rVV10", "program": "dft", "energy_above_hull_meV_per_atom": 0, "magnetic_order": "antiferromagnetic", "kind_of_order_is_decided_in_this_method": false}, "notes_on_the_results": {"notes": ["By Löwdin's projections, Cl1's p orbital along the axis of Vzz holds 1.79 electrons, and the two across it 1.92 each on average; Cl2's p orbital along the axis of Vzz holds 1.79 electrons, and the two across it 1.91 each on average. These counts move charge from anions to cations, so they compare only between sites with like neighbours, and to about 0.03 electron. In our tests an imbalance of under 0.2 electron followed the gradient poorly.", "The remaining notes are on the crystal's structure and ground state.", "The crystal's relaxation began in space group P-3m1 with 10 atoms in the primitive cell, and didn't keep that symmetry.", "The magnetic order is undecided, since the lowest states are too close to rank with confidence.", "The gap depends on the order: in r²SCAN+U+rVV10 and on the same k-points, another state, with a net moment of 1.0 μB per formula unit, has a gap that is 0.21 eV narrower.", "The electrons with a U may settle in several states, and this is the lowest that a search found in this cell."]}, "run_times": {"this_property": ["r²SCAN+U+rVV10 single point with electric field gradients (20 atoms, 96 k-points, spin-polarised): 77 s on 16 vCPUs (Intel Xeon).", "r²SCAN+U+rVV10 single point (20 atoms, 96 k-points, spin-polarised): 1.9 min on 16 vCPUs (Intel Xeon).", "Together these used 52 vCPU-minutes."]}}